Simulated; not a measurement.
{"formula": "Y5Pb3", "space_group": "P6_3/mcm", "property": "relaxed structure and ground state", "method": {"name": "PBEsol", "program": "dft", "in_general": "The crystal is relaxed with density functional theory in a plane-wave PAW code, using PBEsol, a GGA functional, with spin. DFT starts from a learned potential's guess (PET-MAD or PET-OMat) where that lies near the starting structure, and from the starting structure too where the guess goes far. A few collinear magnetic orders are tried wherever a moment survives, and the relaxation keeps the starting symmetry unless such an order lowers it. All this is at 0 K, for perfectly ordered crystals, without zero-point energy, spin–orbit coupling, a Hubbard U or long-range dispersion forces."}, "structure": {"cell": {"a": 8.949, "c": 6.552}, "sites": [["Y", "4d", "1/3", "2/3", 0], ["Y", "6g", 0.2379, 0, 0.25], ["Pb", "6g", 0.6052, 0, 0.25]], "relaxed_in": "PBEsol", "starting_structure": "a calculated one from the Materials Project", "before_relaxation": {"space_group": "P6_3/mcm", "cell": {"a": 9.034, "c": 6.658}, "sites": [["Y", "4d", "1/3", "2/3", 0], ["Y", "6g", 0.2389, 0, 0.25], ["Pb", "6g", 0.6065, 0, 0.25]]}}, "values": {"volume_Å3_per_atom": 28.4, "density_g_per_cm3": 7.79, "formation_energy_eV_per_atom": -0.651, "band_gap_eV": 0.0, "magnetic_order": "none"}, "notes_on_the_results": {"notes": ["Relaxed Y₅Pb₃: space group P6_3/mcm, 16 atoms in the primitive cell, 28.40 Å³ per atom, 7.79 g/cm³", "Neighbours: Y1 has 6 Pb at 3.20 Å and 8 Y (2 at 3.28 and 6 at 3.85 Å). Y2 has 5 Pb (2 at 3.08, 1 at 3.29 and 2 at 3.56 Å) and 10 Y (2 at 3.69, 4 at 3.85 and 4 at 3.91 Å). Pb has 9 Y at 3.08 to 3.56 Å. The shortest Pb–Pb distance is 3.78 Å.", "Formation energy: −0.651 eV per atom, from hcp Y (space group P6_3/mmc) and fcc Pb (space group Fm-3m).", "Magnetism: no moments. No lower state came from starting with parallel or opposed spins.", "Band gap (PBEsol): none, so it is a metal. The density of states at the Fermi level, averaged over about 0.1 eV, is 0.58 per eV per atom."]}, "run_times": {"this_calculation": ["PBEsol single point, 9 runs (16 atoms): from 13 s (96 k-points, light settings) to 34 s (96 k-points, spin-polarised, light settings) on 4 vCPUs (AMD EPYC), summing to 3.3 min.", "PBEsol single point, 2 runs (32 atoms, 48 k-points, spin-polarised, light settings): 15 to 26 s each on 16 vCPUs (AMD EPYC).", "PBEsol relaxation (16 atoms, 96 k-points, 5 steps): 9 s on 16 vCPUs (AMD EPYC).", "PBEsol single point with band energies (16 atoms, 150 k-points, bands at 68 k-points): 13 s on 16 vCPUs (AMD EPYC).", "Together these used 30 vCPU-minutes."]}}